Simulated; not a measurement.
{"formula": "SrZrO3", "space_group": "Pnma", "property": "infrared spectrum", "method": {"name": "r²SCAN, from the harmonic vibrations at Γ and the Born charges", "program": "dft", "known_error": "In our tests of r²SCAN on 200 measured infrared and Raman lines of 41 crystals, half of the frequencies were within 1.6% and nine in ten within 7%, soft ones worst, but no intensity was compared with a measurement."}, "notes": ["By symmetry, the optical modes are 7Ag + 5B1g + 7B2g + 5B3g, seen in Raman spectra alone; 9B1u + 7B2u + 9B3u, seen in infrared spectra alone; and 8Au, seen in neither.", "The lines are at their harmonic, transverse frequencies. Stability away from Γ wasn't calculated. Only some are described one by one, mostly the strongest. Intensities are areas, averaged over directions and for a mole of the formula as it's written. A relative one has the largest as 100, and is null where symmetry forbids the line. Brackets give the direction of the field that is absorbed. Only the main shares of the kinetic energy are given. A line with no motion named may still stretch bonds.", "The remaining notes are on the crystal's structure and ground state.", "The gap in r²SCAN is typically 20 to 30% too narrow, by our tests."], "values": {"infrared_active_lines": 25, "strongest_line_cm-1": 209, "its_intensity_km_per_mol": 833, "total_intensity_km_per_mol": 6409, "highest_polar_longitudinal_frequency_cm-1": 708, "lines": [{"frequency_cm-1": 95, "symmetry": "B1u (∥ c)", "relative_intensity": 3, "raman_active": false, "kinetic_energy": "Sr 84%"}, {"frequency_cm-1": 195, "symmetry": "B3u (∥ a)", "relative_intensity": 32, "raman_active": false, "kinetic_energy": "Zr 48%, O 46%"}, {"frequency_cm-1": 204, "symmetry": "B1u (∥ c)", "relative_intensity": 78, "raman_active": false, "kinetic_energy": "O 52%, Zr 43%"}, {"frequency_cm-1": 209, "symmetry": "B2u (∥ b)", "relative_intensity": 100, "raman_active": false, "kinetic_energy": "Zr 58%, O 37%"}, {"frequency_cm-1": 212, "symmetry": "B3u (∥ a)", "relative_intensity": 49, "raman_active": false, "kinetic_energy": "O 75%, Zr 23%"}, {"frequency_cm-1": 249, "symmetry": "B3u (∥ a)", "relative_intensity": 45, "raman_active": false, "kinetic_energy": "O 55%, Zr 41%"}, {"frequency_cm-1": 489, "symmetry": "B3u (∥ a)", "relative_intensity": 79, "raman_active": false, "kinetic_energy": "O 99%", "motion": "stretches Zr–O"}, {"frequency_cm-1": 496, "symmetry": "B2u (∥ b)", "relative_intensity": 77, "raman_active": false, "kinetic_energy": "O 99%", "motion": "stretches Zr–O"}, {"frequency_cm-1": 506, "symmetry": "B1u (∥ c)", "relative_intensity": 67, "raman_active": false, "kinetic_energy": "O 99%", "motion": "stretches Zr–O"}, {"frequency_cm-1": 787, "symmetry": "B3g", "relative_intensity": null, "raman_active": true, "kinetic_energy": "O 100%", "motion": "stretches Zr–O"}], "all_absorbing_lines_cm-1": [95, 104, 115, 136, 142, 152, 195, 204, 209, 212, 212, 238, 249, 261, 269, 318, 323, 325, 368, 386, 464, 473, 489, 496, 506], "their_relative_intensities": [3, 7, 22, 12, 31, 22, 32, 78, 100, 28, 49, 14, 45, 13, 10, 30, 29, 15, 2, 0, 3, 0, 79, 77, 67]}, "structure": {"cell": {"a": 5.84, "b": 8.209, "c": 5.793}, "sites": [["Sr", "4c", 0.0306, 0.25, 0.4933], ["Zr", "4a", 0, 0, 0], ["O", "4c", 0.4812, 0.25, 0.5745], ["O", "8d", 0.2145, 0.5393, 0.7143]], "relaxed_in": "r²SCAN", "starting_structure": "a measured one from the Crystallography Open Database"}, "ground_state": {"method": "r²SCAN", "program": "dft", "energy_above_hull_meV_per_atom": 0, "magnetic_order": "none"}, "notes_on_the_results": {"notes": ["The Born charges, as means over directions and each element's atoms, are 2.47 for Sr, 5.86 for Zr and −2.78 for O."]}, "run_times": {"this_property": ["r²SCAN DFPT Γ-point phonons, permittivity and Born charges with their ground state (20 atoms, 36 k-points, 144-point k-mesh for the field's response in a reduced basis): 3.1 min on 16 vCPUs (AMD EPYC)."]}}